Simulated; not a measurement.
{"formula": "MgAl4VO8", "space_group": "R3m", "property": "Bader charges", "method": {"name": "r²SCAN+U (U = 1 eV on V), with Bader's analysis of the density", "program": "our DFT code", "known_error": "In our tests on over 100 crystals, our DFT code's and VASP's mean charges of an element differed by 0.01 e in the median, and by about 0.3 e at most, in perchlorates, where our DFT code's match a calculation with all the electrons."}, "notes": ["Sites are numbered by element in the order of the structure's list, and are given only where an element's atoms differ by 0.05 e or more.", "A Bader charge is not an oxidation state: in a salt it's usually smaller, and in an alloy it also counts how the atoms share the space.", "Our own script averages the atoms' charges, and gives any maximum of the density on a bond between two like atoms of a non-metal or metalloid to those atoms.", "The remaining notes are on the crystal's structure and ground state.", "In our tests on oxides, the gap in r²SCAN with a U missed measured ones by 0.5 eV on average, and was about as often too wide as too narrow.", "r²SCAN+U can choose the wrong magnetic order, or give one to a crystal that really has none."], "caution": "The crystal's structure or ground state is in some doubt; see the notes after the results.", "structure": {"cell": {"a": 5.707, "c": 14.285}, "sites": [["Mg", "3a", 0, 0, 0], ["Al", "3a", 0, 0, 0.2418], ["Al", "9b", 0.171, 0.829, 0.4548], ["V", "3a", 0, 0, 0.623], ["O", "3a", 0, 0, 0.3754], ["O", "3a", 0, 0, 0.8624], ["O", "9b", 0.1544, 0.8456, 0.7189], ["O", "9b", 0.1708, 0.8292, 0.1948]], "relaxed_in": "r²SCAN+U (U = 1 eV on V)", "starting_structure": "a calculated one from the Alexandria database"}, "values": {"mean_charges_e": {"Mg": 1.74, "Al": 2.58, "V": 1.47, "O": -1.69}, "charges_of_unlike_sites_e": {"O1": -1.73, "O2": -1.73, "O3": -1.66, "O4": -1.69}, "mean_basin_volumes_Å3": {"Mg": 4.9, "Al": 3.4, "V": 9.2, "O": 13.3}}, "ground_state": {"method": "r²SCAN+U", "program": "our DFT code", "energy_above_hull_meV_per_atom": 70, "magnetic_order": "antiferromagnetic"}, "notes_on_the_results": {"notes": ["The remaining notes are on the crystal's structure and ground state.", "The lowest calculated mixture of competing phases rests on the fitted energy of V, with which that metal's compounds are usually off by 0.1 eV for each of its atoms, and seldom by over 0.3. Alloys and other metal-rich compounds of V are left out in r²SCAN+U, and one of them might lower the mixture."]}, "run_times": {"this_property": ["Our DFT code, r²SCAN+U single point with Bader charges (28 atoms, 200 k-points, spin-polarised): 32 s on 16 vCPUs (AMD EPYC)."]}}